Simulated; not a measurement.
{"formula": "Gd2YMg3RhIr2", "space_group": "Amm2", "property": "Mössbauer parameters", "of": {"nucleus": "155Gd"}, "method": {"name": "r²SCAN", "program": "dft", "known_error": "In our tests its isomer shifts missed 17 measured ones by 0.02 mm/s on average, of a range of 0.7."}, "notes": ["The parameters are for atoms at rest. Velocities are for the γ ray of 86.5 keV. The coupling is eQVzz, for the ground level's tabulated quadrupole moment Q of +1270 mb (Stone, IAEA, INDC(NDS)-0833, 2021).", "The isomer shift is against a source in SmPd₃, from the density at the nucleus by a straight line that is fitted to the measured shifts of 17 sites. Thirteen of those sites are in closely related silicides, and none is in an oxide. In our tests on three metals, Vzz was 0.4 to 1.6 times the measured one.", "Spin–orbit coupling is left out, which can move the gradients at and beside Gd and Ir. In our tests it moved some heavy elements' by next to nothing, and Bi's in Bi₂Se₃ by over half.", "The gradients are those of the magnetic state, whose order, uneven filling of the orbitals or slight distortion can give a site a gradient or an asymmetry that the structure's symmetry forbids.", "The remaining notes are on the crystal's structure and ground state.", "r²SCAN can choose the wrong magnetic order in a metal."], "values": {"sites": {"Gd": {"isomer_shift_mm_per_s": 0.13, "quadrupole_coupling_mm_per_s": 2.87, "Vzz_1e21_V_per_m2": 6.51, "asymmetry": 0.63, "Vzz_axis": "towards a neighbouring Rh"}}}, "structure": {"cell": {"a": 4.058, "b": 12.606, "c": 7.262}, "sites": [["Gd", "4d", 0, 0.2069, 0], ["Y", "2a", 0, 0, 0.3809], ["Mg", "2b", 0.5, 0, 0.0371], ["Mg", "4e", 0.5, 0.121, 0.6712], ["Rh", "2a", 0, 0, 0.7929], ["Ir", "4e", 0.5, 0.1663, 0.2928]], "relaxed_in": "r²SCAN", "starting_structure": "a calculated one from the Open Quantum Materials Database"}, "ground_state": {"method": "r²SCAN", "program": "dft", "energy_above_hull_meV_per_atom": 0, "magnetic_order": "antiferromagnetic"}, "notes_on_the_results": {"notes": ["No hyperfine field is given, since in our tests at Eu and Gd its contact part was 3 to 8 times the whole measured field."]}, "run_times": {"this_property": ["r²SCAN single point with electric field gradients, 2 runs (18 atoms, spin-polarised): 45 s (240 k-points) and 87 s (560 k-points) on 16 vCPUs (AMD EPYC)."]}}